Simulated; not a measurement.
{"formula": "Mo4Rh3Ir2", "space_group": "C2/m", "property": "electric field gradients and quadrupole couplings", "method": {"name": "r²SCAN", "program": "dft", "known_error": "These runs use's own PAW data, which differ from the ground state's."}, "notes": ["The gradients are for atoms at rest. Vzz is the tensor's principal value of largest size. A coupling is the size of eQVzz/h, for the isotope's tabulated quadrupole moment Q (Stone, IAEA, INDC(NDS)-0833, 2021). A site's number counts its element's sites in the structure's order.", "Spin–orbit coupling is left out, which can move the gradients at and beside Ir. In our tests it moved some heavy elements' by next to nothing, and Bi's in Bi₂Se₃ by over half."], "values": {"sites": {"Mo1": {"Vzz_1e21_V_per_m2": 1.0, "asymmetry": 0.37, "isotope": "95Mo", "quadrupole_coupling_size_MHz": 0.532, "highest_NQR_line_MHz": 0.155}, "Mo2": {"Vzz_1e21_V_per_m2": -2.17, "asymmetry": 0.54, "isotope": "95Mo", "quadrupole_coupling_size_MHz": 1.15, "highest_NQR_line_MHz": 0.329}, "Rh1": {"Vzz_1e21_V_per_m2": 0.99, "asymmetry": 0.71}, "Rh2": {"Vzz_1e21_V_per_m2": -0.72, "asymmetry": 0.65}, "Ir": {"Vzz_1e21_V_per_m2": 2.72, "asymmetry": 0.71, "Vzz_axis": "at 26° to its shortest bond (to Mo)", "isotope": "191Ir", "quadrupole_coupling_size_MHz": 53.6, "highest_NQR_line_MHz": 28.9}}}, "structure": {"cell": {"a": 8.676, "b": 3.875, "c": 8.217, "beta": 108.54}, "sites": [["Mo", "4i", 0.0058, 0, 0.3326], ["Mo", "4i", 0.332, 0, 0.1076], ["Rh", "2a", 0, 0, 0], ["Rh", "4i", 0.3331, 0, 0.4424], ["Ir", "4i", 0.3333, 0, 0.7797]], "relaxed_in": "r²SCAN", "starting_structure": "a calculated one from the Alexandria database"}, "ground_state": {"method": "r²SCAN", "program": "dft", "energy_above_hull_meV_per_atom": 74, "magnetic_order": "none"}, "notes_on_the_results": {"notes": ["By Löwdin's projections in the DFT code, Ir's d orbitals hold 7.85 electrons, and dxy + dx²−y² − (dxz + dyz)/2 − dz² is +0.07, with z along the axis of Vzz. These counts move charge from anions to cations, so they compare only between sites with like neighbours, and to about 0.03 electron. A positive imbalance makes Vzz more positive, but uneven p orbitals, which aren't counted, often outweigh it.", "The gradient at Ir is less sure than the known error says.", "At Mo1, Mo2, Rh1 and Rh2, a coarser mesh of k-points may change the gradient by up to a quarter, or by 0.04 × 10²¹ V/m² where it is small."]}, "run_times": {"this_property": ["r²SCAN single point with electric field gradients (9 atoms, 3,388 k-points): 91 s on 16 vCPUs (Intel Xeon).", "r²SCAN single point with electric field gradients on a coarser k-mesh as a check (9 atoms, 1,512 k-points): 11 min on 4 vCPUs (Intel Xeon).", "r²SCAN single point (9 atoms, 675 k-points): 16 s on 16 vCPUs (Intel Xeon).", "Together these used 74 vCPU-minutes."]}}